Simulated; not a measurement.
{"formula": "Mg5Co", "space_group": "C2/m", "property": "magnetic ground state among collinear orders", "method": {"name": "r²SCAN", "program": "dft", "known_error": "On metals of V to Ni other than oxides and halides in our tests, it told rightly whether a magnet has a net moment or is an antiferromagnet in 82 of 96, made strong magnets' net moments 14% too large on average, and gave moments to 13 of 22 that have no magnetic order. Its competing phases and elements may have used any of our builds. Put on one zero, their energies agreed within 0.13 meV per atom in nine of ten, but about one magnetic run in fifty ended in another state."}, "notes": ["The moments are spins alone, and a site's is that within a sphere whose radius is about 0.4 of its atom's shortest bond.", "r²SCAN puts the magnetic metals Cr, Fe and Co too low in energy beside many of their compounds, so one that has been made can seem unstable, most of all where that element is among its competing phases.", "Plain r²SCAN's moments in the antiferromagnetic metals that we tested were about right where the measured ones are large, but 1 to 2 μB too high where those are about 2 μB or less. Plain r²SCAN also gives moments, small or large, to many metals that have no magnetic order."], "caution": "Some of these results are doubtful; see the notes after them.", "values": {"magnetic_order": "antiferromagnetic", "kind_of_order_is_decided_in_this_method": true, "net_moment_μB_per_formula_unit": 0.0, "site_moments_μB": {"Co": [1.7, -1.7]}, "list_of_orders": [{"order": "the ground state's order (spins opposed in all of the Co–Co pairs at 3.33 Å, half at 5.62 Å and none at 7.01 Å)", "energy_meV_per_magnetic_atom": -41}, {"order": "spins opposed in all of the Co–Co pairs at 3.33 Å, half at 5.62 Å and all at 7.01 Å", "energy_meV_per_magnetic_atom": -32}, {"order": "spins opposed in all of the Co–Co pairs at 3.33 Å, half at 5.62 Å and half at 7.01 Å", "energy_meV_per_magnetic_atom": -24}, {"order": "spins opposed in none of the Co–Co pairs at 3.33 Å, all at 5.62 Å and none at 7.01 Å", "energy_meV_per_magnetic_atom": -20}, {"order": "parallel spins", "energy_meV_per_magnetic_atom": 0}]}, "structure": {"cell": {"a": 10.754, "b": 3.287, "c": 7.105, "beta": 109.74}, "sites": [["Mg", "2a", 0, 0, 0], ["Mg", "4i", 0.3374, 0, 0.2019], ["Mg", "4i", 0.3558, 0, 0.6425], ["Co", "2c", 0, 0, 0.5]], "relaxed_in": "r²SCAN", "starting_structure": "a calculated one from the Alexandria database"}, "ground_state": {"method": "r²SCAN", "program": "dft", "energy_above_hull_meV_per_atom": 88}, "notes_on_the_results": {"notes": ["By their coarse meshes of k-points, the list's energies can be several meV off.", "Spins are opposed in all of the Co–Co pairs at 3.29 Å. The spins form alternating (110) layers, 3.1 Å apart.", "This is the lowest state found from ten collinear starts. The list's distances and energies, per Co, are from rougher runs with fewer k-points, on the structure relaxed from parallel spins. With the two compared states relaxed and with the full k-points, this state lies 39 meV per Co below parallel spins. The list leaves out further states, from −19.7 up."]}}